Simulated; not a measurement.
{"step": "CH3NH* → CH3N* + H*", "face": "Ru(10-15)", "about": "Part of a network of reactions for the thermal atomic layer deposition of Ru on itself. The slab was cut from the crystal at rev-vdW-DF2's lattice (a = 2.711, c = 4.276 Å), and is 7.2 Å thick, with its lowest 50% of atoms held. It has narrow (0001) terraces, between steps of both close-packed sorts. In rev-vdW-DF2's tests of this slab with Cl, CO and an adatom, a finer k-mesh than the energies' moved an energy of adsorption by up to 0.01 eV (0.6%), a wider cell (where the site was the same) by 0.01 eV (0.6%), and more held layers by 0.13 eV (7.0%), where the percentages are of those energies' mean size.", "method": "Plane-wave PAW DFT in our DFT code. rev-vdW-DF2 made the structures and vibrations, from starts that learned potentials proposed, and r²SCAN+rVV10, optB88-vdW and RPBE are single points on those structures. optB88-vdW is close kin to rev-vdW-DF2, so their agreement shows little, and RPBE has no dispersion, so it binds large fragments too weakly. A star marks what is adsorbed. Each fragment is alone in its cell on a clean face, where a film that grows is crowded and rough. Energies are electronic, with no zero-point energy unless they say so. The slab is Ru80, with its lowest 40 atoms held, in a cell of 1.35 nm² by 25 Å, with a dipole correction. Its k-mesh is 2×2 shifted for structures and 3×3 for energies, which are extrapolated from a Gaussian smearing of 0.2 eV. Each energy had a search for lower electronic states. rev-vdW-DF2's also tested for a magnet, and the other methods have spin only where it found one. Wavenumbers are with the slab held still, so by the reduced mass the stretch of a bond to one of its atoms is too low, by up to about half where that atom is much the lighter. Reactants and products are each at their lowest found, and apart, from runs that aren't among those timed here. Atoms count as bonded within 1.22 times the sum of their covalent radii plus 0.1 Å, and hollows of different stacking aren't told apart.", "search": "The learned potential PET-MAD began 18 scans and 40 guesses with the bonds half made, and refined the lowest, which it also tried at 24 other places. Another learned potential climbed from 32 copies of the lowest tops. DFT tried 4 of the lowest paths, and a lower one may exist. Moves between sites and conformers are taken to be faster than the step. One calculator jumped between all these structures, which is the likely cause of any warning on its trajectory's energy.", "known_errors": ["Against 15 barriers of small molecules on Ru, Rh, Ir and NiAl, derived from measurements (three are those of functionals that match molecular beams, one of them RPBE), the mean absolute error was 0.41 eV (46% of the mean size) in rev-vdW-DF2, 0.50 (55%) in r²SCAN+rVV10, 0.35 (39%) in optB88-vdW and 0.16 (18%) in RPBE. On average rev-vdW-DF2 put the 7 from the gas 0.56 eV (77%) too low, the 5 splittings on the surface 0.29 eV (31%) too low and the 3 recombinations 0.28 eV (22%) too high. In rev-vdW-DF2, 29 differences between them of over 0.2 eV (0.87 on average) were 58% off, and 86% had the right sign. So rev-vdW-DF2 missed our pass mark (0.2 eV and 25%, with differences under 50% off and 85% right in sign). RPBE met it. Trends between faces are barely tested. No measured case had a halogen, a precursor or a large ligand, or was on Mo or a silicide.", "A random 162 steps were searched again on PET-MAD alone, about three times as hard and from another seed. In rev-vdW-DF2 its top was over 0.1 eV lower (about 14% of a typical barrier) in 24, and that much higher in 11. Only 10 of the lower ones were converged saddles that lead to the products, and those were at most 0.5 eV lower.", "As a test of the program alone, VASP made r²SCAN+rVV10 single points on the same structures for 1099 steps of smaller fragments without spin. Its barriers differed from our DFT code's by a mean 0.004 eV (0.6% of their mean size), and by at most 0.03."], "outcome": "The top is a saddle that was converged on DFT's forces, with a negative curvature along its mode. DFT relaxations from its two sides gave the structures before and after it. Those could stop at 0.05 eV/Å, so either may be a shelf and no true minimum.", "top_above_the_reactants_eV": {"rev-vdW-DF2": 0.95, "r²SCAN+rVV10": 0.99, "optB88-vdW": 1.05, "RPBE": 1.13, "range": "0.18 eV, 17% of their mean size (0.10 eV without RPBE)"}, "reaction_energy_eV": {"rev-vdW-DF2": -0.25, "r²SCAN+rVV10": -0.27, "optB88-vdW": -0.17, "RPBE": -0.11, "range": "0.16 eV, 80% of their mean size (0.10 eV without RPBE)", "signs": "agree"}, "rates": {"about": "By transition-state theory, at kT/h over the highest in free energy of the top and the two sides, with no tunnelling, diffusion or count of equivalent paths. Where two fragments meet, a constant is per site, and is to be multiplied by both coverages. The adsorbate's atoms vibrate harmonically on a rigid slab, with imaginary modes and those under 50 cm⁻¹ raised to that, which understates the entropy of what is loosely bound.", "°C": [200, 300, 400], "forward": {"rev-vdW-DF2_zero_point_change_to_the_top_eV": -0.24, "rev-vdW-DF2_prefactor_over_the_top_at_300_°C_per_s": "1.2e+13", "log10_rate_constant_per_s": {"rev-vdW-DF2": [5.4, 6.8, 7.8], "r²SCAN+rVV10": [5.0, 6.5, 7.5], "optB88-vdW": [4.4, 6.0, 7.1], "RPBE": [3.5, 5.2, 6.5], "range": [1.9, 1.6, 1.3], "range_without_RPBE": [1.0, 0.8, 0.7]}}, "backward": {"rev-vdW-DF2_zero_point_change_to_the_top_eV": -0.08, "rev-vdW-DF2_prefactor_over_the_top_at_300_°C_per_s": "1.9e+13", "log10_rate_constant_per_s": {"rev-vdW-DF2": [1.3, 3.5, 5.0], "r²SCAN+rVV10": [0.6, 2.9, 4.5], "optB88-vdW": [1.2, 3.3, 4.9], "RPBE": [0.8, 3.1, 4.7], "range": [0.7, 0.6, 0.5], "range_without_RPBE": [0.7, 0.6, 0.5]}}}, "in_rev-vdW-DF2": {"apart": {"CH3NH*": "N to 2 Ru", "CH3N*": "N to 3 Ru", "H*": "H to 2 Ru"}, "along_the_path": {"before": {"eV_against_the_top_on_the_structures_mesh": -0.93, "parting_N5–H6_Å": 1.03, "bonded": "N to 2 Ru"}, "top": {"eV_against_the_top_on_the_structures_mesh": 0.0, "parting_N5–H6_Å": 1.48, "bonded": "N to 2 Ru; H to 2 Ru"}, "after": {"eV_against_the_top_on_the_structures_mesh": -0.82, "parting_N5–H6_Å": 3.0, "bonded": "N to 2 Ru; H to 3 Ru"}}, "at_the_top": {"bonds_to_the_slab_Å": {"N5–Ru(s)": [2.0, 2.0], "H6–Ru(s)": [1.99, 2.0]}, "own_bonds_Å": {"C1–H2": 1.1, "C1–H3": 1.1, "C1–H4": 1.1, "C1–N5": 1.46}, "bader_charge_e": -0.51, "bader_charges_e": {"C1": 0.33, "H2": 0.03, "H3": 0.03, "H4": 0.03, "N5": -0.96, "H6": 0.03}, "work_function_eV": {"clean": 4.87, "with_it": 4.61}, "d_band_centre_of_the_bonded_atoms_when_clean_eV": -1.42, "largest_move_of_a_slab_atom_Å": 0.07, "wavenumbers_cm-1": "1238i 103 118 125 226 394 395 566 922 1046 1075 1080 1372 1416 1418 2912 2978 2992", "structure_Å": "C1 0.00 0.00 2.19; H2 0.71 0.10 3.02; H3 -0.75 0.81 2.26; H4 -0.52 -0.97 2.28; N5 0.72 0.08 0.92; H6 -0.38 -0.04 -0.07; Ru(s) 1.67 1.51 -0.10; Ru(s) 1.95 -1.11 -0.10; Ru(s) -0.61 1.32 -1.50; Ru(s) -0.32 -1.42 -1.50"}}, "run_times": ["a search for a fragment's poses with the learned potential PET-MAD (86 atoms): 144 s on 16 vCPUs (AMD EPYC).", "a search for a step's saddles with the learned potential PET-MAD (86 atoms): 1,013 s on 16 vCPUs (Intel Xeon).", "rev-vdW-DF2 search for a saddle and its ends in our DFT code, with the learned potential PET-MAD choosing the steps, 2 runs (86 atoms): 1,719 to 1,965 s each on 16 vCPUs (AMD EPYC, Intel Xeon).", "rev-vdW-DF2 relaxation of a slab in our DFT code (80 atoms): 45 s on 16 vCPUs (AMD EPYC).", "rev-vdW-DF2 single point on a slab in our DFT code, with a search for lower electronic states, 3 runs (80 to 86 atoms): 31 to 439 s each on 16 vCPUs (AMD EPYC).", "r²SCAN+rVV10 single point on a slab in our DFT code, with a search for lower electronic states, 2 runs (80 to 86 atoms): 170 to 240 s each on 16 vCPUs (AMD EPYC).", "optB88-vdW single point on a slab in our DFT code, with a search for lower electronic states, 2 runs (80 to 86 atoms): 45 to 112 s each on 16 vCPUs (AMD EPYC, Intel Xeon).", "RPBE single point on a slab in our DFT code, with a search for lower electronic states, 2 runs (80 to 86 atoms): 39 to 50 s each on 16 vCPUs (AMD EPYC).", "searches for saddles and their ends with a learned potential, and not DFT (86 atoms): 18 s on one shared H100.", "rev-vdW-DF2 force constants of an adsorbate by finite differences in our DFT code (86 atoms): 855 s on 16 vCPUs (AMD EPYC)."]}